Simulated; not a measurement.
{"formula": "TlAlI4", "space_group": "P2_1/c", "property": "surface energy and band edges", "of": {"face": "(1 0 0)", "termination": "2 I, with Tl at 1.34 Å beneath it as cut"}, "method": {"name": "r²SCAN+rVV10 on a slab, with HSE06 for the band edges that are marked so", "program": "dft", "known_error": "In our tests on ten faces, ionisation energies were on average 0.4 eV off in HSE06 and 0.8 in r²SCAN, and up to 1.1 and 1.7 too low (MgO), and seven faces' affinities 0.3 and 0.4 eV off on average, and up to 0.9 and 1.2; the surface energy is untested."}, "notes": ["The cut breaks 6.4 Tl–I (3.64 to 3.66 Å) bonds per nm², for the two new faces together.", "The slab is bare and stoichiometric. A learned potential (PET-OMat) chose its cut and starting positions, from which r²SCAN+rVV10 relaxed it, with its middle held. A reconstruction may have been missed.", "The remaining notes are on the crystal's structure and ground state.", "Without spin–orbit coupling, the gap in r²SCAN+rVV10 of a halide of Tl or Pb is typically about 10% too narrow.", "With spin–orbit coupling a gap in r²SCAN+rVV10 is usually too narrow, so it needn't be nearer the real one than the gap without."], "caution": "The crystal's structure or ground state is in some doubt; see the notes after the results.", "values": {"surface_energy_J_per_m2": 0.14, "ionisation_energy_eV": 6.52, "electron_affinity_eV": 2.74, "ionisation_energy_hse06_eV": 6.85, "electron_affinity_hse06_eV": 2.59, "gap_at_face_eV": 3.78, "tensile_surface_stress_averaged_over_directions_N_per_m": 0.2, "outer_atoms_move_out_from_slab_middle_A": {"I": {"least": -0.23, "greatest": 0.25}}}, "structure": {"cell": {"a": 8.001, "b": 7.812, "c": 15.948, "beta": 96.38}, "sites": [["Tl", "4e", 0.2432, 0.008, 0.1399], ["Al", "4e", 0.2554, 0.1414, 0.8607], ["I", "4e", 0.0783, 0.2336, 0.4695], ["I", "4e", 0.0723, 0.1065, 0.7201], ["I", "4e", 0.3604, 0.6528, 0.4117], ["I", "4e", 0.4913, 0.1478, 0.3392]], "relaxed_in": "r²SCAN+rVV10", "starting_structure": "a calculated one from the Materials Project", "slab": {"atoms": 72, "thickness_A": 23.9, "surface_cell": {"a": 7.81, "b": 15.95, "gamma": 90.0}}}, "ground_state": {"method": "r²SCAN+rVV10", "program": "dft", "energy_above_hull_meV_per_atom": 0, "magnetic_order": "none"}, "notes_on_the_results": {"notes": ["The values leave out spin–orbit coupling, which takes the crystal's gap from 3.78 to 3.15 eV, and can move both band edges.", "The remaining notes are on the crystal's structure and ground state.", "The ground state's band edges weren't searched for again with spin–orbit coupling, so its gap with that may be too wide."]}, "run_times": {"this_property": ["The learned potential PET-OMat, first guess at the structure, which DFT may not use (24 atoms): 10 s on 4 vCPUs (AMD EPYC).", "The learned potential PET-OMat, screening and relaxations of candidate slabs, 3 runs (at most 128 atoms): from 63 s (1 face) to 6.7 min (14 faces) on 16 vCPUs, summing to 9.8 min.", "r²SCAN+rVV10 relaxation in a fixed cell, 8 runs (cell with vacuum): from 27 s (24 atoms, 6 k-points, 6 steps) to 4.1 min (72 atoms, 6 k-points, 10 steps) on 16 vCPUs, summing to 16 min.", "r²SCAN+rVV10 single point, 13 runs: from 7 s (24 atoms, 9 k-points, cell with vacuum) to 69 s (48 atoms, 6 k-points, cell with vacuum) on 16 vCPUs, summing to 5.8 min.", "r²SCAN+rVV10 single point (24 atoms, 4 k-points, cell with vacuum): 38 s on 4 vCPUs (Intel Xeon).", "r²SCAN+rVV10 single point with band energies, 4 runs (cell with vacuum): from 48 s (48 atoms, 9 k-points, bands at 20 k-points) to 3.8 min (72 atoms, 6 k-points, bands at 17 k-points) on 16 vCPUs, summing to 9.4 min.", "r²SCAN+rVV10 single point with band energies, 2 runs (24 atoms, bands at 1 k-point): 23 s (9 k-points) and 25 s (8 k-points) on 4 vCPUs (Intel Xeon).", "HSE06 single point with band energies (24 atoms, 9 k-points, bands at 4 k-points): 79 s on 32 vCPUs (Intel Xeon).", "HSE06 single point, 3 runs (cell with vacuum): from 49 s (24 atoms, 4 k-points) to 2.5 min (48 atoms, 2 k-points) on 16 vCPUs (Intel Xeon), summing to 5.0 min.", "Together these used 13 vCPU-hours.", "These runs were for 4 cuts of its faces together."]}}